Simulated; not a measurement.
{"formula": "LaHPo", "space_group": "P-6m2", "property": "point defect", "of": {"defect": "Mg on La's site"}, "method": {"name": "HSE06 supercell at one k-point, with the atoms held where r²SCAN left them after a search in PBEsol, and corrected for its size", "program": "VASP 6.6.1, with our DFT code for the band gap and the permittivities, and pydefect 0.10.1 for the correction", "known_error": "Only two deep acceptors' levels were checked, which were 0.06 and 0.13 eV deeper than measured."}, "notes": ["Charges from +3 to −1 were calculated, in a supercell of 48 atoms whose images lie 11.4 Å apart. There, at one mean-value k-point, away from Γ, VASP relaxed 19 defect structures with PBEsol, and then, with r²SCAN, the best at each charge that the defect held. A relaxation stops, often at its first step in the second functional, once it is predicted to gain under 4 meV more in the first or 8 meV in the second, and that gain is counted. One that runs out of steps may have up to 50 meV left. The size correction (after Kumagai and Oba) uses a static permittivity of 14.4 to 16.9 by axis.", "This Mg has no valence electron left to give once the defect's charge is −1, so at +1 the further holes are on the host's atoms. Only the nearest neighbours are listed, so longer bonds may be left out.", "The remaining notes are on the crystal's structure and ground state.", "Nearly all the compounds of Po from which the hull is built are copies of like elements' compounds, so a missing competing phase is likelier than usual.", "Without spin–orbit coupling, the gap in r²SCAN of a compound of Pb, Bi or Po can be far wider than the real one, as it is in PbTe and Bi₂Te₃.", "With spin–orbit coupling a gap in r²SCAN is usually too narrow, so it needn't be nearer the real one than the gap without."], "caution": "Some of these results are doubtful; see the notes after them.", "values": {"host_band_gap_eV": 2.23, "stable_charges": [1, -1], "transition_levels": [{"charges": "+1/-1", "above_valence_band_eV": 1.16, "below_conduction_band_eV": 1.07}]}, "structure": {"cell": {"a": 4.294, "c": 4.568}, "sites": [["La", "1a", 0, 0, 0], ["H", "1c", "1/3", "2/3", 0], ["Po", "1f", "2/3", "1/3", 0.5]], "relaxed_in": "r²SCAN", "starting_structure": "a guess, made by putting other elements into another crystal's structure, with its cell estimated from like compounds, by learned potentials and a fit to DFT's volumes"}, "ground_state": {"method": "r²SCAN", "program": "our DFT code", "energy_above_hull_meV_per_atom": 0, "magnetic_order": "none"}, "notes_on_the_results": {"notes": ["VASP then ran HSE06 on four of the defect's structures and on the perfect cell, with the atoms held. Those are the states that were stable in r²SCAN or might become so, and the hybrid hasn't tested any other charge. The valence-band top is the perfect cell's highest level, moved by r²SCAN's step from its k-point to the true top, and the gap of 2.2 eV is HSE06's by our DFT code. These values leave out spin–orbit coupling, which narrows the ground state's gap by 0.59 eV.", "As the Fermi level rises through the gap, the defect's charge goes from +1 to −1. (+1/−1) lies 1.16 eV above the valence-band top and 1.07 eV below the conduction-band bottom. It takes more than one electron at once (negative U), and there the charge 0 lies 0.76 eV higher.", "Counting from the valence-band top, the study from r²SCAN's energies, in the same gap, has (+1/−1) at 1.12 eV.", "At a charge of −1, it has 2 H at 2.16 Å and 4 Po at 3.01 to 3.51 Å, where La had 3 H at 2.48 Å and 6 Po at 3.37 Å (of which 1 H is now 3.36 Å away and 2 Po are now 3.59 to 3.62 Å away), and lies 0.5 Å off the site. At a charge of +1, it has 3 H at 1.79 to 1.96 Å and 4 Po at 3.03 to 3.09 Å, where La had 3 H at 2.48 Å and 6 Po at 3.37 Å (of which 2 Po are now 4.37 to 4.43 Å away), and lies 1.2 Å off the site, and 2 H atoms have moved 1.7 to 2.0 Å towards the defect's site, and two H have formed a bond of 0.78 Å.", "Much of the conduction-band bottom lies on La, whose 4f levels r²SCAN misplaces, so the defect's levels are less sure than usual. Not every starting structure settled in the search for a distortion that traps a hole at a charge of −1, so a lower state at a charge of 0 may have been missed."]}, "run_times": {"this_property": ["Our DFT code, r²SCAN single point (3 atoms, 135 k-points): 2 s on 4 vCPUs (Intel Xeon).", "Our DFT code, HSE06 single point with band energies (3 atoms, 135 k-points, bands at 4 k-points): 14 s on 16 vCPUs (AMD EPYC).", "Our DFT code, r²SCAN single point with band energies (3 atoms, 7×7×7 k-mesh, bands at 4 k-points): 3 s on 4 vCPUs (AMD EPYC).", "Our DFT code, r²SCAN DFPT Γ-point phonons, permittivity and Born charges with their ground state (3 atoms, 294 k-points, 384-point k-mesh for the field's response in a reduced basis, 1,440-point k-mesh for the sum of the electric susceptibility): 73 s on 4 vCPUs (AMD EPYC).", "pydefect, finite-size charge corrections, 36 runs: 2 to 4 s each on 4 vCPUs, summing to 90 s.", "Its runs, timed or not, include those on the perfect crystal, and the semilocal search for the defect's structures."]}}